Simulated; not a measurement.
{"material": "amorphous SiO₂/largely crystalline HfO₂ with an oxide layer of 75% Ba and 25% Nb", "family": "dipole layers between amorphous silica and largely crystalline hafnia", "design": {"dopant": "Nb", "codopant": "Ba", "share": 75}, "added_cations_1e14_per_cm2": {"Ba": 5.44, "Nb": 1.81}, "method": "Learned potentials made this structure. NEP89 quenched the two films, and PET-MAD relaxed them, and then, with every mass set to 25 u, melted the middle of the stack at 5000 K, held it at 3200 K for 4.5 ps, cooled it to 1400 K in 9 ps and then to 100 K, and relaxed it. r²SCAN at 500 eV (PAW, Γ point, dipole correction) then relaxed it for up to 12 steps, towards 0.12 eV/Å. Atoms tagged 0 stayed where the potentials put them, and those tagged 2 moved as one body. The undoped stacks' and crystalline oxides' values were calculated beforehand in the DFT code, with the same PAW files. A threshold shift is the vacuum step of a blank, which is the same stack with a layer of HfO₂, less this stack's.", "check_against_measurements": "This method missed its check: for six elements, differences between mean shifts were 0.32 V off, where 0.25 was allowed and predicting no change gives 0.44. That supports a large change's direction, and not its size. The other quantities are unchecked. No measured shift was compared for Ba. No measured shift was compared for Nb.", "limits": "There is no silicon channel, gate metal or fixed charge, and the layer was put at the interface by hand. The potentials have no explicit long-range electrostatics. PET-MAD's energies favour large dipoles more than r²SCAN's do, so it probably exaggerates differences between layers. The slab's free faces can set its gap. The melt's height is fixed by an assumed volume for each oxide, which the added thickness mostly repeats.", "note": "This is one small glass. Its step scatters from glass to glass by 0.6 to 1.2 V, depending on the layer, so only the mean of many is a prediction. A state's shares are as the DFT code divides it among the atoms, and another division would give other shares.", "zero_of_the_shifts": "The blank only adds HfO₂ to HfO₂, which should shift nothing, yet its vacuum step lies 0.26 ± 0.05 V from that of the stack with no layer, for an unknown cause. So the zero of these shifts is unsure by about that much, and those from the blank were mostly more negative than the measured ones.", "threshold_shift_of_all_cells_V": {"mean": -1.18, "standard_error": 0.075, "cells": 127, "mean_from_the_stack_with_no_layer": -0.92}, "r2SCAN": {"vacuum_step_hafnia_less_silica_eV": -0.331, "slab_gap_eV": 3.095, "highest_filled_state_shares": {"O": 0.94, "Si": 0.0, "Hf": 0.04, "Ba": 0.01, "Nb": 0.0}, "lowest_empty_state_shares": {"O": 0.32, "Si": 0.0, "Hf": 0.07, "Ba": 0.0, "Nb": 0.61}, "threshold_shift_V": -0.964, "largest_force_left_eV_per_angstrom": 0.11, "dopants": {"Ba": {"effective_coordination_number": 5.37, "oxygen_bond_angstrom": 2.729, "share_of_its_oxygens_on_Si": 0.6, "share_of_its_oxygens_on_Hf": 0.4}, "Nb": {"effective_coordination_number": 4.59, "oxygen_bond_angstrom": 1.907, "share_of_its_oxygens_on_Si": 0.0, "share_of_its_oxygens_on_Hf": 0.8}}, "Si_O_Si_bridges": 43, "oxygens_on_one_Si": 10, "O_O_bonds": 0}, "structure_from_the_learned_potentials": {"cell_angstrom": [10.5, 10.5, 30.0], "elements": "O O Si O O O O Si O O O Si O O O Si O Si Si O O O O O O O Si O Si Si O O O Si O O Si O Si O Si O O O O Si O O Si O Si O O O O Si O O Si O O Si Si O O Si Si O Si Si O O O O Hf O O O O O O O O O Hf Hf O Hf Hf O O Hf O Hf O O O Hf O Hf Hf O O O O O O Hf Hf O O O Hf Hf O O Hf O Hf O O Hf O O O Hf O O O O Hf Hf O Hf O O O Hf O O O O Hf Hf Ba Nb Ba O O Ba O O O Ba Ba O O O O O Ba O Nb", "tags": "1000100110000110010010110010011010101111100110011111001110000100111100112212111222122212111221121121212122212211121212112222122111122211211121211111111111111111111", "positions_angstrom": [[6.44, 9.117, 10.09], [10.329, 9.98, 5.643], [3.38, 1.358, 6.346], [6.757, 5.049, 8.54], [0.68, 9.107, 10.11], [6.169, 8.656, 5.843], [4.841, 9.188, 8.025], [1.188, 8.108, 11.285], [1.981, 4.648, 14.25], [3.032, 5.545, 5.418], [8.821, 7.913, 5.719], [7.364, 7.682, 6.386], [7.902, 3.769, 6.571], [8.432, 7.434, 10.392], [3.702, 1.917, 10.832], [0.332, 0.782, 6.461], [10.494, 8.426, 7.751], [4.329, 2.049, 9.319], [10.331, 9.633, 8.84], [9.469, 2.91, 8.567], [9.169, 4.607, 10.623], [4.723, 3.605, 9.167], [4.774, 6.087, 10.18], [5.555, 0.939, 9.361], [10.488, 4.592, 6.863], [1.016, 7.548, 5.452], [10.176, 3.531, 9.911], [3.54, 8.05, 6.08], [9.413, 3.357, 7.006], [3.81, 6.552, 11.417], [8.388, 3.468, 12.914], [0.295, 0.471, 8.065], [0.005, 2.359, 10.933], [10.304, 8.426, 6.121], [2.32, 6.986, 10.879], [1.853, 0.997, 6.026], [8.788, 7.479, 11.991], [4.348, 7.922, 12.253], [3.577, 9.376, 11.979], [4.648, 4.676, 14.867], [4.387, 1.73, 12.337], [9.912, 2.078, 6.139], [6.963, 6.157, 6.083], [6.598, 4.424, 11.082], [0.897, 4.504, 9.337], [3.625, 4.202, 6.184], [1.872, 6.428, 7.583], [10.445, 7.426, 12.06], [7.77, 8.495, 9.405], [3.879, 9.654, 10.406], [5.717, 4.785, 9.767], [8.171, 8.716, 12.767], [3.558, 1.579, 7.953], [3.666, 2.724, 5.494], [5.938, 1.838, 12.518], [5.159, 9.858, 9.437], [2.004, 9.116, 12.281], [4.324, 0.111, 5.879], [2.386, 6.914, 6.1], [5.187, 4.408, 6.551], [7.48, 7.823, 7.986], [7.922, 5.969, 17.422], [4.714, 9.126, 6.424], [2.556, 3.998, 7.407], [6.252, 9.034, 16.55], [8.076, 4.583, 11.818], [3.482, 4.398, 13.771], [3.977, 0.171, 12.861], [6.7, 4.818, 6.928], [1.29, 4.928, 7.819], [8.155, 6.072, 12.57], [8.775, 9.793, 9.302], [6.356, 5.75, 24.518], [1.106, 8.504, 22.757], [4.566, 4.966, 16.911], [1.097, 5.776, 22.566], [9.983, 9.44, 16.904], [6.324, 1.854, 20.779], [5.162, 10.482, 18.607], [4.609, 8.506, 22.746], [4.608, 0.53, 22.561], [6.356, 0.5, 24.513], [6.39, 6.003, 16.847], [2.853, 5.751, 24.512], [9.858, 9.624, 23.055], [8.104, 1.786, 24.15], [4.623, 7.835, 18.938], [8.104, 7.035, 24.148], [1.056, 0.433, 20.473], [2.679, 4.532, 20.855], [0.783, 7.158, 18.437], [4.606, 1.788, 24.144], [4.604, 3.254, 22.755], [4.771, 0.54, 20.461], [3.161, 6.39, 17.087], [9.855, 8.188, 24.582], [6.514, 7.206, 20.374], [8.04, 0.73, 20.45], [6.353, 8.191, 24.569], [4.653, 6.374, 20.43], [4.605, 7.04, 24.139], [1.178, 9.627, 19.0], [6.353, 2.941, 24.579], [6.431, 4.654, 20.901], [1.101, 3.251, 22.754], [9.852, 5.746, 24.518], [8.111, 8.5, 22.757], [9.862, 8.675, 18.915], [9.851, 4.37, 23.048], [9.852, 2.939, 24.575], [9.882, 1.755, 20.596], [9.777, 4.566, 20.849], [8.084, 6.032, 20.483], [2.852, 4.372, 23.048], [9.848, 9.784, 20.863], [2.859, 8.19, 24.569], [2.696, 8.056, 18.255], [9.859, 0.498, 24.527], [9.878, 3.151, 19.191], [4.597, 4.919, 19.048], [2.853, 2.94, 24.575], [2.858, 9.623, 23.044], [8.111, 0.525, 22.57], [4.606, 5.775, 22.562], [9.766, 7.169, 20.465], [1.104, 1.787, 24.146], [2.86, 0.499, 24.511], [9.15, 1.137, 14.784], [4.198, 2.37, 19.617], [6.375, 9.845, 20.94], [6.182, 3.312, 19.335], [6.355, 4.372, 23.049], [8.102, 3.247, 22.755], [1.102, 7.037, 24.146], [5.821, 3.29, 17.333], [0.96, 4.551, 18.854], [8.103, 5.775, 22.566], [0.982, 6.004, 20.31], [8.203, 7.374, 18.228], [2.924, 10.218, 20.926], [1.101, 0.528, 22.566], [9.974, 2.195, 17.347], [6.362, 9.623, 23.044], [6.361, 8.856, 18.442], [3.909, 0.733, 16.404], [10.248, 0.684, 16.219], [0.725, 2.531, 13.336], [7.982, 2.36, 19.091], [8.061, 4.876, 18.695], [6.446, 7.689, 14.595], [3.08, 3.554, 17.319], [1.51, 2.079, 19.331], [3.815, 5.333, 12.458], [8.117, 0.869, 11.936], [0.86, 6.446, 15.833], [8.898, 5.577, 16.22], [2.7, 7.076, 20.359], [8.128, 9.906, 18.927], [2.809, 9.132, 16.712], [3.538, 2.784, 13.29], [7.642, 3.272, 15.416], [1.366, 0.986, 15.457], [2.724, 3.527, 19.148]]}, "structure_after_r2SCAN": {"cell_angstrom": [10.5, 10.5, 30.0], "elements": "O O Si O O O O Si O O O Si O O O Si O Si Si O O O O O O O Si O Si Si O O O Si O O Si O Si O Si O O O O Si O O Si O Si O O O O Si O O Si O O Si Si O O Si Si O Si Si O O O O Hf O O O O O O O O O Hf Hf O Hf Hf O O Hf O Hf O O O Hf O Hf Hf O O O O O O Hf Hf O O O Hf Hf O O Hf O Hf O O Hf O O O Hf O O O O Hf Hf O Hf O O O Hf O O O O Hf Hf Ba Nb Ba O O Ba O O O Ba Ba O O O O O Ba O Nb", "tags": "1000100110000110010010110010011010101111100110011111001110000100111100112212111222122212111221121121212122212211121212112222122111122211211121211111111111111111111", "positions_angstrom": [[6.441, 9.11, 10.094], [10.329, 9.98, 5.643], [3.38, 1.358, 6.346], [6.757, 5.049, 8.54], [0.648, 9.145, 10.125], [6.169, 8.656, 5.843], [4.841, 9.188, 8.025], [1.15, 8.08, 11.232], [1.751, 4.764, 13.868], [3.032, 5.545, 5.418], [8.821, 7.913, 5.719], [7.364, 7.682, 6.386], [7.902, 3.769, 6.571], [8.461, 7.409, 10.326], [3.663, 1.864, 10.78], [0.332, 0.782, 6.461], [10.494, 8.426, 7.751], [4.332, 2.046, 9.31], [10.331, 9.633, 8.84], [9.469, 2.91, 8.567], [9.129, 4.593, 10.559], [4.723, 3.605, 9.167], [4.759, 6.151, 9.995], [5.563, 0.932, 9.364], [10.488, 4.592, 6.863], [1.016, 7.548, 5.452], [10.182, 3.527, 9.906], [3.54, 8.05, 6.08], [9.413, 3.357, 7.006], [3.717, 6.512, 11.2], [8.305, 3.409, 12.804], [0.295, 0.471, 8.065], [0.016, 2.361, 10.92], [10.304, 8.426, 6.121], [2.253, 7.012, 10.674], [1.853, 0.997, 6.026], [8.778, 7.443, 11.93], [4.271, 7.805, 12.143], [3.54, 9.296, 11.933], [4.41, 4.762, 14.468], [4.256, 1.704, 12.317], [9.912, 2.078, 6.139], [6.963, 6.157, 6.083], [6.533, 4.484, 11.068], [0.893, 4.51, 9.33], [3.625, 4.202, 6.184], [1.872, 6.428, 7.583], [10.434, 7.377, 12.026], [7.772, 8.497, 9.396], [3.866, 9.619, 10.375], [5.687, 4.812, 9.731], [8.145, 8.671, 12.686], [3.558, 1.579, 7.953], [3.666, 2.724, 5.494], [5.791, 1.874, 12.61], [5.16, 9.849, 9.438], [1.982, 9.025, 12.264], [4.324, 0.111, 5.879], [2.386, 6.914, 6.1], [5.187, 4.408, 6.551], [7.48, 7.823, 7.986], [7.367, 5.817, 16.976], [4.714, 9.126, 6.424], [2.556, 3.998, 7.407], [5.642, 8.857, 16.099], [8.04, 4.564, 11.751], [3.232, 4.393, 13.43], [3.924, 0.102, 12.809], [6.7, 4.818, 6.928], [1.29, 4.928, 7.819], [8.162, 6.037, 12.5], [8.764, 9.798, 9.27], [5.751, 5.539, 23.989], [0.501, 8.293, 22.229], [3.993, 4.842, 16.486], [0.492, 5.565, 22.038], [9.4, 9.104, 16.362], [5.705, 1.631, 20.28], [4.54, 10.265, 18.094], [4.005, 8.295, 22.217], [4.003, 0.32, 22.032], [5.751, 0.289, 23.985], [5.78, 5.912, 16.606], [2.248, 5.54, 23.983], [9.253, 9.413, 22.526], [7.499, 1.576, 23.622], [4.007, 7.659, 18.483], [7.5, 6.825, 23.619], [0.455, 0.253, 19.947], [2.079, 4.331, 20.332], [0.187, 6.976, 17.981], [4.001, 1.578, 23.616], [3.999, 3.044, 22.227], [4.144, 0.331, 19.942], [2.525, 6.165, 16.723], [9.25, 7.978, 24.054], [5.916, 6.99, 19.865], [7.434, 0.541, 19.929], [5.748, 7.98, 24.041], [4.043, 6.182, 19.948], [4.0, 6.83, 23.611], [0.548, 9.509, 18.417], [5.748, 2.73, 24.05], [5.862, 4.442, 20.373], [0.496, 3.041, 22.226], [9.248, 5.536, 23.989], [7.507, 8.29, 22.229], [9.264, 8.474, 18.46], [9.246, 4.16, 22.519], [9.247, 2.728, 24.047], [9.272, 1.548, 20.096], [9.191, 4.355, 20.342], [7.501, 5.829, 19.972], [2.247, 4.161, 22.519], [9.26, 9.578, 20.334], [2.254, 7.979, 24.04], [2.084, 7.862, 17.815], [9.254, 0.287, 23.998], [9.288, 2.95, 18.703], [3.981, 4.698, 18.593], [2.248, 2.729, 24.046], [2.254, 9.412, 22.515], [7.506, 0.314, 22.041], [4.002, 5.565, 22.034], [9.176, 6.965, 20.005], [0.499, 1.576, 23.618], [2.255, 0.288, 23.983], [8.7, 0.876, 14.367], [3.572, 2.15, 19.12], [5.766, 9.629, 20.387], [5.541, 3.085, 18.866], [5.751, 4.161, 22.521], [7.497, 3.036, 22.226], [0.498, 6.827, 23.618], [5.232, 3.137, 16.864], [0.367, 4.346, 18.333], [7.498, 5.564, 22.037], [0.38, 5.789, 19.813], [7.641, 7.2, 17.814], [2.309, 9.984, 20.384], [0.496, 0.318, 22.037], [9.382, 1.918, 16.879], [5.757, 9.413, 22.516], [5.77, 8.631, 18.0], [3.465, 0.289, 15.833], [9.746, 0.378, 15.812], [0.4, 2.644, 13.398], [7.372, 2.175, 18.594], [7.614, 4.678, 18.162], [6.274, 7.345, 14.315], [2.529, 3.368, 16.782], [0.903, 1.907, 18.847], [3.632, 5.155, 12.033], [7.975, 0.801, 11.825], [0.358, 6.694, 15.258], [8.223, 5.584, 15.648], [2.091, 6.882, 19.893], [7.544, 9.738, 18.391], [2.093, 8.763, 16.138], [3.283, 2.725, 13.172], [7.114, 2.947, 15.132], [0.884, 0.706, 15.105], [2.126, 3.352, 18.598]]}, "run_times": ["melt and quench of 2 cells with the learned potential PET-MAD, 64 runs (163 atoms): 2,901 to 10,385 s each on 4 vCPUs (AMD EPYC, Intel Xeon).", "r²SCAN relaxation, 127 runs (163 atoms): 127 to 1,508 s each on 16 vCPUs (AMD EPYC, Intel Xeon).", "HSE06 single point, 4 runs (163 atoms): 476 to 915 s each on 16 vCPUs (AMD EPYC, Intel Xeon)."]}